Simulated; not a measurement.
{"material": "amorphous Ge₂₈Si₂₀Te₃₀Se₂₂", "nominal_atomic_percent": {"Ge": 28.0, "Se": 22.0, "Si": 20.0, "Te": 30.0}, "how_its_cells_were_made": "A learned potential (a NEP) cooled 6 melts of about 100 atoms (starting temperature 1200 K) at 0.7 K/ps, under 0.3 GPa, and another, PET-MAD, annealed them. VASP, in r²SCAN+rVV10 without spin, then relaxed each glass's atoms and volume at 0 K. The melts were cooled under a load, which was chosen to bring six trial glasses near their measured densities. So fast a quench leaves more disorder than a real glass has, and the composition may really crystallise or unmix.", "cells": 6, "density": {"method": "The volume that VASP's r²SCAN+rVV10 gave after the learned potential's quench.", "known_error": "It was about 4% under the measured density in 32 chalcogenide glasses and films.", "g_per_cm3": 4.57}, "thermal_conductivity": {"method": "Calculated by the harmonic theory of Allen and Feldman, in r²SCAN+rVV10 without spin, by our plane-wave PAW DFT code. That relaxed each cell's atoms again at its volume, to 0.003 eV/Å, and found its force constants by perturbation theory, at 300 eV and Γ. They were interpolated to 4×4×4 wavevectors, with the long-ranged forces of the Born charges. Those forces are left out in cells 2 and 6, where the filled and empty levels at that k-point, which may be a defect's, lie within 0.5 eV, and the levels there are smeared by 0.05 eV. A mode's diffusivity sums its couplings to the others by the heat flux, and we gave that sum's delta function a Gaussian's standard deviation of 0.4 to 0.42 meV, which is four spacings of the lower half of the modes. The modes have Bose–Einstein statistics, and the structure is frozen at every temperature. Anharmonicity, the long free paths of sound waves, any electrons' heat and a film's interfaces are left out.", "known_error": "It usually reads low, and it failed its check on changes. For about 35 chalcogenide glasses and films at room temperature, it gave a median of about 0.75 of the measured value, and 0.6 to 1.15 for eight in ten. Most bulk selenides read about 0.7, as did Ge₂Sb₂Te₅, the best-measured film, while one laboratory's films and two Te-rich glasses mostly read high. It followed the changes among bulk Ge–Ga–Se glasses, but among like tellurides it did worse than assuming none. Other temperatures are unchecked, and many such glasses soften or crystallise below 600 K.", "numerical_tests": "In tests on about ten chalcogenide cells, another k-point moved the value at 300 K by up to 4%, and the recommended 500 eV by about 1% at most. Leaving out the Born charges' forces lowered it by 2 to 6%. VASP's force constants, with our own sum, gave 7% more in one cell. Twice the atoms moved GeSe₂'s by −1 ± 3%.", "at_300_k_w_per_m_k": 0.154, "its_standard_error_over_the_cells": 0.003, "by_cell_at_300_k_w_per_m_k": {"1": 0.142, "2": 0.154, "3": 0.152, "4": 0.157, "5": 0.163, "6": 0.159}, "thermal_diffusivity_at_300_k_mm2_per_s": 0.119, "by_temperature_w_per_m_k": {"100 K": 0.141, "150 K": 0.148, "200 K": 0.152, "250 K": 0.154, "300 K": 0.154, "400 K": 0.156, "500 K": 0.156, "600 K": 0.156}}, "minimum_thermal_conductivity": {"method": "Cahill and Pohl's formula, for comparison, with the speeds of sound from Voigt's averages of VASP's r²SCAN+rVV10 elastic constants. For those a learned potential proposed how the ions follow a strain.", "known_error": "It reads high. For about 35 chalcogenides, the value at 300 K was a median 1.3 times the measured one, and 1.1 to 2.1 for eight in ten. Such cells' Young's moduli average about 14% under the measured ones, so the speeds are probably a little low.", "longitudinal_and_transverse_speeds_km_per_s": [2.8, 1.56], "at_300_k_w_per_m_k": 0.34, "at_high_temperature_w_per_m_k": 0.34}, "thermodynamics": {"method": "Our harmonic sums over the same r²SCAN+rVV10 modes of our DFT code, at constant volume.", "known_error": "They weren't checked against measurements. They leave out anharmonicity, expansion, the glass transition and the configurational entropy.", "heat_capacity_j_per_g_k": {"100 K": 0.201, "150 K": 0.241, "200 K": 0.263, "250 K": 0.276, "300 K": 0.284, "400 K": 0.293, "500 K": 0.297, "600 K": 0.3}, "vibrational_entropy_at_300_k_j_per_k_and_mole_of_atoms": 39.0, "zero_point_energy_mev_per_atom": 30.8}, "vibrations": {"method": "Our sums over the same harmonic r²SCAN+rVV10 modes and Allen–Feldman diffusivities of our DFT code, with the cells pooled. A participation ratio is 1 where all atoms share a mode's energy equally.", "known_error": "They weren't checked against measurements. In four cells of various glasses, VASP's wavenumbers agreed within about 5 cm⁻¹ (root mean square). So small a cell describes the lowest band poorly, and overstates a localised mode's participation ratio.", "columns": ["per cent of the modes", "their mean diffusivity in mm²/s", "per cent of the conductivity at 300 K", "their mean participation ratio at Γ", "per cent of the infrared intensity at Γ, by the Born charges of cells 1, 3, 4 and 5"], "by_wavenumber_per_cm": {"0 to 50": [13.9, 0.336, 42.1, 0.35, 1.9], "50 to 100": [26.7, 0.167, 39.9, 0.4, 6.7], "100 to 150": [16.2, 0.079, 11.3, 0.28, 13.2], "150 to 200": [13.5, 0.036, 4.1, 0.16, 14.6], "200 to 250": [8.8, 0.016, 1.2, 0.08, 9.3], "250 to 300": [3.7, 0.009, 0.2, 0.06, 4.7], "300 to 350": [3.6, 0.007, 0.2, 0.04, 9.0], "350 to 400": [6.7, 0.014, 0.6, 0.05, 23.1], "400 to 450": [4.8, 0.009, 0.3, 0.04, 13.9], "450 to 500": [1.8, 0.002, 0.0, 0.03, 3.3], "500 to 550": [0.4, 0.001, 0.0, 0.03, 0.2]}}, "dielectric_response": {"method": "Perturbation theory in r²SCAN+rVV10 by our DFT code, on one shifted k-point, with the ions' part from the harmonic modes at Γ. One soft mode can dominate that part in a cell, so these are medians over cells 1, 3, 4 and 5.", "known_error": "These weren't checked against measurements, and defect levels in a quenched cell's gap can inflate them. In 99 chalcogenide cells the electronic constant was a median 6% above that of a method in VASP, and the static one 9%. In cells 1, 3, 4 and 5, the program warned that the k-points may be too few for this response.", "electronic_dielectric_constant": 10.7, "static_dielectric_constant": 16.6, "mean_born_charges_e": {"Ge": 1.53, "Se": -1.67, "Si": 1.72, "Te": -1.36}}, "run_times": ["r²SCAN+rVV10 relaxation, perturbation theory with a field and Allen–Feldman sums in our DFT code, 4 runs (100 atoms): 874 to 1,001 s each on 16 vCPUs (AMD EPYC).", "r²SCAN+rVV10 relaxation, perturbation theory and Allen–Feldman sums in our DFT code, 2 runs (100 atoms): 937 to 1,000 s each on 16 vCPUs (AMD EPYC)."]}